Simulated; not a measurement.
{"material": "amorphous SiO₂/largely crystalline HfO₂ with an oxide layer of 50% Sn and 50% Te", "family": "dipole layers between amorphous silica and largely crystalline hafnia", "design": {"dopant": "Sn", "codopant": "Te", "share": 50}, "added_cations_1e14_per_cm2": {"Sn": 3.63, "Te": 3.63}, "method": "Learned potentials made this structure. NEP89 quenched the two films, and PET-MAD relaxed them, and then, with every mass set to 25 u, melted the middle of the stack at 5000 K, held it at 3200 K for 4.5 ps, cooled it to 1400 K in 9 ps and then to 100 K, and relaxed it. r²SCAN at 500 eV (PAW, Γ point, dipole correction) then relaxed it for up to 12 steps, towards 0.12 eV/Å. Atoms tagged 0 stayed where the potentials put them, and those tagged 2 moved as one body. The undoped stacks' and crystalline oxides' values were calculated beforehand in the DFT code, with the same PAW files. A threshold shift is the vacuum step of a blank, which is the same stack with a layer of HfO₂, less this stack's.", "check_against_measurements": "This method missed its check: for six elements, differences between mean shifts were 0.32 V off, where 0.25 was allowed and predicting no change gives 0.44. That supports a large change's direction, and not its size. The other quantities are unchecked. No measured shift was compared for Sn. No measured shift was compared for Te.", "limits": "There is no silicon channel, gate metal or fixed charge, and the layer was put at the interface by hand. The potentials have no explicit long-range electrostatics. PET-MAD's energies favour large dipoles more than r²SCAN's do, so it probably exaggerates differences between layers. The slab's free faces can set its gap. The melt's height is fixed by an assumed volume for each oxide, which the added thickness mostly repeats.", "note": "This is one small glass. Its step scatters from glass to glass by 0.6 to 1.2 V, depending on the layer, so only the mean of many is a prediction. A state's shares are as the DFT code divides it among the atoms, and another division would give other shares.", "zero_of_the_shifts": "The blank only adds HfO₂ to HfO₂, which should shift nothing, yet its vacuum step lies 0.26 ± 0.05 V from that of the stack with no layer, for an unknown cause. So the zero of these shifts is unsure by about that much, and those from the blank were mostly more negative than the measured ones.", "threshold_shift_of_all_cells_V": {"mean": -0.39, "standard_error": 0.078, "cells": 126, "mean_from_the_stack_with_no_layer": -0.134}, "r2SCAN": {"vacuum_step_hafnia_less_silica_eV": -3.426, "slab_gap_eV": 2.095, "highest_filled_state_shares": {"O": 0.96, "Si": 0.03, "Hf": 0.0, "Sn": 0.01, "Te": 0.0}, "lowest_empty_state_shares": {"O": 0.42, "Si": 0.0, "Hf": 0.03, "Sn": 0.1, "Te": 0.45}, "threshold_shift_V": 2.372, "largest_force_left_eV_per_angstrom": 0.338, "dopants": {"Sn": {"effective_coordination_number": 5.52, "oxygen_bond_angstrom": 2.063, "share_of_its_oxygens_on_Si": 0.35, "share_of_its_oxygens_on_Hf": 0.4}, "Te": {"effective_coordination_number": 3.08, "oxygen_bond_angstrom": 1.904, "share_of_its_oxygens_on_Si": 0.08, "share_of_its_oxygens_on_Hf": 0.5}}, "Si_O_Si_bridges": 44, "oxygens_on_one_Si": 8, "O_O_bonds": 0}, "structure_from_the_learned_potentials": {"cell_angstrom": [10.5, 10.5, 30.0], "elements": "O Si O O O Si Si Si Si O O Si O O Si O O Si O O O Si O O O O O Si Si Si O O O O O Si O Si O Si O O O Si Si O O O Si Si O O Si O Si O O O O O O Si O O Si O O O O O O Si Hf O O Hf O Hf O Hf O O Hf O Hf O O O O O Hf Hf Hf O O Hf O O O Hf O Hf O Hf O O O O Hf Hf Hf Hf O Hf O O O Hf O O O O O Hf O Hf O O O O Hf O O O O Hf O O O O O Hf O O Sn Te O O O Sn O O O O O O O Te Sn O Te O Sn O Te O O O", "tags": "000101101000011110101101111000110100010111000001100111101000011001010111222211211122221111112221221122221111221112222112212122111112211121222211111111111111111111111111", "positions_angstrom": [[9.705, 2.914, 5.407], [5.353, 4.503, 6.818], [2.316, 9.972, 5.932], [6.157, 3.695, 10.694], [0.91, 6.389, 7.747], [9.618, 9.914, 15.569], [5.494, 10.493, 11.781], [0.956, 6.766, 6.148], [1.664, 7.117, 11.742], [6.154, 0.969, 8.013], [7.594, 1.298, 5.845], [10.492, 2.656, 8.557], [0.578, 3.699, 7.462], [7.674, 8.726, 10.015], [4.918, 2.692, 10.974], [1.568, 7.297, 10.134], [2.209, 10.163, 10.338], [9.18, 1.547, 6.183], [5.4, 10.133, 10.195], [6.654, 5.392, 6.438], [1.169, 3.801, 11.857], [2.496, 9.971, 11.92], [1.204, 1.643, 8.935], [1.652, 0.596, 12.733], [8.096, 10.453, 15.209], [5.493, 1.612, 12.009], [4.483, 9.022, 19.16], [7.882, 5.614, 7.444], [3.874, 9.891, 6.468], [2.011, 6.292, 8.933], [0.285, 6.593, 12.383], [6.443, 6.278, 10.106], [5.508, 2.968, 6.301], [2.748, 5.929, 12.029], [10.183, 0.298, 5.834], [0.75, 9.684, 6.397], [4.953, 0.424, 5.765], [7.772, 7.176, 9.695], [9.308, 1.839, 7.782], [2.477, 4.509, 11.26], [10.07, 10.305, 10.395], [3.72, 3.563, 11.589], [0.666, 5.363, 5.325], [6.073, 1.426, 6.447], [3.725, 6.947, 6.63], [9.153, 5.271, 6.599], [5.13, 4.514, 8.439], [2.249, 4.851, 9.67], [10.127, 3.367, 11.614], [10.303, 4.247, 6.14], [4.221, 5.457, 6.173], [9.919, 3.173, 10.007], [0.858, 0.054, 9.443], [9.733, 9.863, 13.051], [6.325, 4.763, 9.525], [3.804, 10.355, 8.032], [9.593, 10.436, 17.172], [2.442, 7.147, 5.694], [4.506, 8.368, 6.393], [0.769, 9.697, 8.03], [0.193, 8.203, 5.931], [9.271, 6.213, 11.903], [6.807, 9.903, 12.446], [7.91, 7.113, 8.094], [4.909, 0.551, 8.982], [2.047, 8.497, 12.444], [7.689, 4.542, 8.665], [4.364, 1.938, 9.65], [3.37, 6.848, 8.227], [4.051, 10.024, 12.389], [9.124, 6.459, 10.288], [0.117, 0.7, 13.24], [0.937, 6.549, 24.236], [0.928, 2.547, 22.668], [0.937, 5.072, 22.853], [4.435, 1.295, 24.249], [9.086, 5.552, 14.769], [2.659, 10.153, 19.248], [2.686, 5.398, 24.669], [0.881, 2.244, 20.495], [9.381, 5.589, 17.238], [7.892, 3.798, 19.039], [6.184, 3.958, 23.142], [6.187, 0.147, 24.675], [0.933, 1.292, 24.248], [7.933, 10.325, 22.854], [2.729, 1.161, 20.728], [2.634, 3.696, 20.814], [2.665, 8.937, 20.971], [0.905, 4.36, 16.011], [7.95, 7.665, 20.584], [4.443, 2.303, 20.546], [7.935, 6.548, 24.239], [4.431, 7.796, 22.661], [0.935, 10.327, 22.847], [9.587, 5.079, 19.328], [2.684, 2.589, 24.623], [7.93, 2.548, 22.663], [0.932, 8.862, 19.044], [9.756, 10.149, 19.221], [6.187, 7.838, 24.616], [7.934, 1.296, 24.247], [4.436, 10.323, 22.86], [2.685, 3.956, 23.147], [9.707, 3.7, 20.98], [4.718, 3.681, 18.971], [0.993, 0.88, 18.958], [4.085, 1.342, 15.71], [6.184, 9.21, 23.144], [9.684, 9.213, 23.133], [6.172, 10.188, 19.318], [2.809, 5.0, 19.263], [9.729, 6.458, 20.803], [4.435, 6.543, 24.244], [2.678, 7.841, 24.614], [9.677, 2.592, 24.625], [7.93, 7.798, 22.654], [6.251, 5.122, 19.365], [9.879, 8.301, 15.605], [9.686, 5.403, 24.667], [4.434, 5.072, 22.854], [6.595, 4.68, 14.592], [9.685, 7.843, 24.604], [4.428, 7.58, 20.57], [4.431, 2.544, 22.664], [2.683, 9.209, 23.139], [8.315, 7.363, 12.505], [6.163, 1.182, 20.723], [2.73, 6.4, 20.793], [6.142, 6.47, 20.852], [0.978, 7.5, 20.548], [9.686, 0.148, 24.664], [6.185, 5.396, 24.667], [9.703, 8.956, 20.978], [6.206, 8.971, 21.021], [7.915, 2.388, 20.494], [2.68, 0.146, 24.668], [4.091, 4.284, 16.042], [7.934, 5.075, 22.851], [0.937, 7.797, 22.65], [6.182, 2.589, 24.618], [9.683, 3.96, 23.148], [6.193, 3.732, 21.004], [2.958, 9.809, 17.174], [7.986, 4.358, 16.102], [10.459, 6.315, 15.782], [2.572, 3.213, 17.854], [0.234, 3.348, 18.732], [9.622, 1.162, 20.64], [4.491, 2.616, 17.219], [0.184, 0.518, 14.899], [6.448, 5.444, 17.079], [4.426, 6.181, 18.938], [7.914, 9.058, 19.097], [6.484, 2.686, 16.664], [5.995, 10.278, 17.128], [1.024, 5.917, 19.002], [5.281, 5.607, 15.536], [8.54, 9.268, 11.66], [9.932, 2.054, 12.602], [0.824, 2.754, 16.958], [7.91, 6.282, 19.132], [7.78, 1.136, 16.757], [9.143, 4.582, 12.103], [4.403, 10.018, 16.026], [7.811, 1.064, 18.792], [9.094, 2.734, 16.405], [4.417, 1.13, 18.765]]}, "structure_after_r2SCAN": {"cell_angstrom": [10.5, 10.5, 30.0], "elements": "O Si O O O Si Si Si Si O O Si O O Si O O Si O O O Si O O O O O Si Si Si O O O O O Si O Si O Si O O O Si Si O O O Si Si O O Si O Si O O O O O O Si O O Si O O O O O O Si Hf O O Hf O Hf O Hf O O Hf O Hf O O O O O Hf Hf Hf O O Hf O O O Hf O Hf O Hf O O O O Hf Hf Hf Hf O Hf O O O Hf O O O O O Hf O Hf O O O O Hf O O O O Hf O O O O O Hf O O Sn Te O O O Sn O O O O O O O Te Sn O Te O Sn O Te O O O", "tags": "000101101000011110101101111000110100010111000001100111101000011001010111222211211122221111112221221122221111221112222112212122111112211121222211111111111111111111111111", "positions_angstrom": [[9.705, 2.914, 5.407], [5.353, 4.503, 6.818], [2.316, 9.972, 5.932], [6.131, 3.743, 10.704], [0.91, 6.389, 7.747], [9.325, 11.823, 15.832], [5.498, 10.536, 11.795], [0.956, 6.766, 6.148], [1.719, 7.162, 11.725], [6.154, 0.969, 8.013], [7.594, 1.298, 5.845], [10.492, 2.656, 8.557], [0.578, 3.699, 7.462], [7.725, 8.792, 10.016], [4.912, 2.721, 10.964], [1.617, 7.339, 10.122], [2.228, 10.225, 10.38], [9.18, 1.547, 6.183], [5.381, 10.144, 10.222], [6.654, 5.392, 6.438], [1.145, 3.885, 11.865], [2.496, 10.035, 11.961], [1.204, 1.643, 8.935], [1.628, 0.64, 12.81], [7.983, 12.649, 15.353], [5.494, 1.654, 12.022], [4.487, 11.548, 19.227], [7.882, 5.614, 7.444], [3.874, 9.891, 6.468], [2.011, 6.292, 8.933], [0.319, 6.679, 12.335], [6.485, 6.308, 10.113], [5.508, 2.968, 6.301], [2.786, 5.965, 12.018], [10.183, 0.298, 5.834], [0.75, 9.684, 6.397], [4.953, 0.424, 5.765], [7.797, 7.236, 9.686], [9.308, 1.839, 7.782], [2.484, 4.544, 11.265], [10.127, 10.3, 10.446], [3.686, 3.548, 11.594], [0.666, 5.363, 5.325], [6.073, 1.426, 6.447], [3.725, 6.947, 6.63], [9.153, 5.271, 6.599], [5.13, 4.514, 8.439], [2.243, 4.862, 9.678], [10.105, 3.512, 11.528], [10.303, 4.247, 6.14], [4.221, 5.457, 6.173], [9.923, 3.307, 9.936], [0.889, 0.056, 9.438], [9.687, 10.075, 13.186], [6.329, 4.797, 9.519], [3.804, 10.355, 8.032], [9.6, 12.716, 17.22], [2.442, 7.147, 5.694], [4.506, 8.368, 6.393], [0.769, 9.697, 8.03], [0.193, 8.203, 5.931], [9.33, 6.325, 11.809], [6.818, 9.952, 12.479], [7.91, 7.113, 8.094], [4.909, 0.551, 8.982], [2.068, 8.547, 12.46], [7.689, 4.542, 8.665], [4.371, 1.938, 9.657], [3.37, 6.848, 8.227], [4.053, 10.096, 12.453], [9.185, 6.513, 10.205], [0.069, 0.942, 13.175], [0.949, 9.106, 24.294], [0.94, 5.104, 22.726], [0.948, 7.63, 22.911], [4.446, 3.852, 24.307], [8.91, 7.748, 14.879], [2.66, 12.673, 19.311], [2.698, 7.956, 24.727], [0.882, 4.76, 20.55], [9.363, 7.815, 17.32], [7.879, 6.288, 19.066], [6.196, 6.516, 23.2], [6.198, 2.704, 24.733], [0.945, 3.849, 24.306], [7.944, 12.883, 22.912], [2.73, 3.696, 20.788], [2.648, 6.237, 20.882], [2.677, 11.472, 21.038], [0.93, 6.82, 16.09], [7.958, 10.174, 20.643], [4.444, 4.84, 20.612], [7.947, 9.105, 24.297], [4.443, 10.353, 22.719], [0.946, 12.884, 22.905], [9.603, 7.581, 19.387], [2.695, 5.146, 24.681], [7.942, 5.106, 22.721], [0.954, 11.36, 19.109], [9.755, 12.652, 19.299], [6.199, 10.396, 24.674], [7.946, 3.854, 24.305], [4.448, 12.881, 22.918], [2.696, 6.514, 23.205], [9.706, 6.234, 21.037], [4.713, 6.21, 19.045], [0.979, 3.372, 19.03], [4.056, 3.863, 15.799], [6.196, 11.767, 23.202], [9.696, 11.77, 23.191], [6.175, 12.709, 19.385], [2.83, 7.533, 19.322], [9.741, 8.994, 20.863], [4.447, 9.1, 24.302], [2.69, 10.398, 24.672], [9.689, 5.15, 24.683], [7.942, 10.355, 22.712], [6.258, 7.656, 19.414], [9.076, 10.257, 16.244], [9.698, 7.961, 24.725], [4.446, 7.629, 22.912], [6.454, 6.866, 14.743], [9.697, 10.401, 24.662], [4.442, 10.112, 20.633], [4.443, 5.102, 22.722], [2.695, 11.767, 23.197], [8.372, 7.488, 12.371], [6.181, 3.731, 20.759], [2.745, 8.93, 20.854], [6.158, 9.012, 20.907], [0.99, 10.014, 20.61], [9.698, 2.706, 24.722], [6.197, 7.954, 24.725], [9.716, 11.492, 21.038], [6.203, 11.517, 21.089], [7.929, 4.91, 20.539], [2.692, 2.704, 24.726], [4.051, 6.838, 16.215], [7.946, 7.633, 22.909], [0.949, 10.355, 22.708], [6.194, 5.147, 24.676], [9.695, 6.518, 23.206], [6.211, 6.281, 21.062], [2.964, 12.327, 17.239], [7.89, 6.638, 16.261], [10.208, 8.678, 15.804], [2.56, 5.683, 17.97], [0.209, 5.81, 18.783], [9.627, 3.691, 20.718], [4.477, 5.136, 17.296], [0.07, 1.416, 14.785], [6.437, 7.892, 17.136], [4.439, 8.72, 19.01], [7.899, 11.559, 19.174], [6.484, 5.055, 16.816], [5.962, 12.76, 17.208], [1.028, 8.418, 19.074], [5.302, 8.033, 15.56], [8.596, 9.396, 11.656], [9.846, 2.132, 12.35], [0.855, 5.242, 17.019], [7.933, 8.79, 19.196], [7.801, 3.492, 16.794], [9.146, 4.714, 12.091], [4.389, 12.545, 16.086], [7.883, 3.534, 18.838], [9.078, 5.035, 16.406], [4.413, 3.653, 18.844]]}, "run_times": ["melt and quench of 2 cells with the learned potential PET-MAD, 64 runs (168 atoms): 2,907 to 5,144 s each on 4 vCPUs (AMD EPYC).", "r²SCAN relaxation, 128 runs (168 atoms): 144 to 926 s each on 16 vCPUs (AMD EPYC, Intel Xeon).", "HSE06 single point, 4 runs (168 atoms): 432 to 620 s each on 16 vCPUs (AMD EPYC)."]}